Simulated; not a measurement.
{"formula": "GaSi3C3N", "space_group": "Pm", "property": "elastic stiffness", "method": {"name": "r²SCAN, from the stresses under strains of about 1% with the atoms relaxed, at 0 K", "program": "dft", "known_error": "In our tests of r²SCAN on semiconductors and insulators without moments, the bulk modulus was typically 6% from the measured one (167 crystals), and the shear modulus 4%, mostly too high (57)."}, "notes": ["The constants are the independent ones, in Voigt's notation, with x along a and y in the plane of a and b.", "The first three moduli are a polycrystal's, as Hill's means of Reuss's and Voigt's bounds, and they give the sound speeds and the Debye temperature. The hydrostatic bulk modulus is a single crystal's, in the limit of zero pressure. The minimum conductivity is Cahill's estimate of what vibrations alone would carry in the same solid fully disordered, at high temperature, and isn't the crystal's.", "An elastically stable crystal can still have unstable vibrations.", "The remaining notes are on the crystal's structure and ground state.", "The gap in r²SCAN is typically 20 to 30% too narrow, by our tests."], "values": {"bulk_modulus_GPa": 221, "shear_modulus_GPa": 176, "young_modulus_GPa": 418, "poisson_ratio": 0.18, "elastically_stable": true, "elastic_constants_GPa": {"C11": 539, "C12": 60.0, "C13": 65.7, "C22": 489, "C23": 112, "C33": 482, "C44": 180, "C55": 146, "C66": 146, "C15": 2.1, "C25": -2.0, "C35": 4.0, "C46": -0.9}, "density_g_per_cm3": 4.03, "hydrostatic_bulk_modulus_GPa": 221, "bulk_modulus_bounds_GPa": [221, 221], "shear_modulus_bounds_GPa": [174, 179], "universal_anisotropy_index": 0.17, "bulk_over_shear_modulus": 1.25, "young_moduli_along_x_y_z_GPa": [525, 460, 451], "linear_compressibilities_along_x_y_z_per_TPa": [1.5, 1.51, 1.52], "longitudinal_sound_speed_km_per_s": 10.6, "transverse_sound_speed_km_per_s": 6.62, "mean_sound_speed_km_per_s": 7.3, "debye_temperature_K": 991, "minimum_lattice_thermal_conductivity_W_per_m_K": 2.8}, "structure": {"cell": {"a": 5.072, "b": 3.092, "c": 5.364, "beta": 90.24}, "sites": [["Ga", "1a", 0, 0, 0], ["Si", "1a", 0.4933, 0, 0.6675], ["Si", "1b", 0.5005, 0.5, 0.1738], ["Si", "1b", 0.9893, 0.5, 0.5014], ["C", "1a", 0.3956, 0, 0.0061], ["C", "1a", 0.8629, 0, 0.652], ["C", "1b", 0.3637, 0.5, 0.5009], ["N", "1b", 0.8582, 0.5, 0.1903]], "relaxed_in": "r²SCAN", "starting_structure": "a calculated one from the Alexandria database"}, "ground_state": {"method": "r²SCAN", "program": "dft", "energy_above_hull_meV_per_atom": 43, "magnetic_order": "none"}, "run_times": {"this_property": ["r²SCAN relaxation in a fixed cell for the elastic constants, 4 runs (8 atoms, 216 k-points): from 15 s (4 steps) to 23 s (5 steps) on 4 vCPUs (AMD EPYC), summing to 76 s.", "r²SCAN relaxation in a fixed cell for the elastic constants, 4 runs (8 atoms, 216 k-points): from 10 s to 18 s (both of those: 5 steps) on 16 vCPUs (AMD EPYC), summing to 54 s.", "Together these used 19 vCPU-minutes."]}}